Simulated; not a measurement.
{"formula": "Sr2UF8", "space_group": "C2/m", "property": "Bader charges", "method": {"name": "r²SCAN+U (U = 1 eV on uranium), with Bader's analysis of the density", "program": "our DFT code", "known_error": "In our tests on over 100 crystals, our DFT code's and VASP's mean charges of an element differed by 0.01 e in the median, and by about 0.3 e at most, in perchlorates, where our DFT code's match a calculation with all the electrons."}, "notes": ["Sites are numbered by element in the order of the structure's list, and are given only where an element's atoms differ by 0.05 e or more.", "A Bader charge is not an oxidation state: in a salt it's usually smaller, and in an alloy it also counts how the atoms share the space.", "Our own script averages the atoms' charges, and gives any maximum of the density on a bond between two like atoms of a non-metal or metalloid to those atoms.", "The values leave out spin–orbit coupling.", "The remaining notes are on the crystal's structure and ground state.", "The ground state's moments on uranium are the spins alone, without the orbital moments that spin–orbit coupling brings. The real moments on uranium, and their order, may be quite different, or they may vanish.", "In our tests on UO₂, CeO₂ and CeF₃, the gap in r²SCAN+U was about 1 to 3 eV too narrow (against the measured gaps in Chen and Kaltsoyannis, J. Phys. Chem. C 126, 11426, 2022; Lukens et al., Chemical Science, 2023; and Itoh et al., Journal of Luminescence, 2009).", "With spin–orbit coupling a gap in r²SCAN+U is usually too narrow, so it needn't be nearer the real one than the gap without.", "r²SCAN+U can choose the wrong magnetic order, or give one to a crystal that really has none."], "caution": "The crystal's structure or ground state is in some doubt; see the notes after the results.", "structure": {"cell": {"a": 14.163, "b": 4.078, "c": 5.621, "beta": 110.66}, "sites": [["Sr", "4i", 0.3185, 0, 0.3179], ["U", "2a", 0, 0, 0], ["F", "4i", 0.092, 0, 0.4059], ["F", "4i", 0.1486, 0, 0.9373], ["F", "4i", 0.2907, 0, 0.7159], ["F", "4i", 0.4778, 0, 0.1967]], "relaxed_in": "r²SCAN+U (U = 1 eV on uranium)", "starting_structure": "a calculated one from the Alexandria database"}, "values": {"mean_charges_e": {"Sr": 1.74, "U": 2.91, "F": -0.8}, "charges_of_unlike_sites_e": {"F1": -0.76, "F2": -0.79, "F3": -0.85, "F4": -0.79}, "mean_basin_volumes_Å3": {"Sr": 15.8, "U": 15.8, "F": 13.1}}, "ground_state": {"method": "r²SCAN+U", "program": "our DFT code", "energy_above_hull_meV_per_atom": 16, "magnetic_order": "antiferromagnetic", "kind_of_order_is_decided_in_this_method": false}, "notes_on_the_results": {"notes": ["The remaining notes are on the crystal's structure and ground state.", "The magnetic order is undecided, since the lowest states are too close to rank with confidence.", "The gap depends on the order: in r²SCAN+U and on the same k-points, another state, with a net moment of 2.0 μB per formula unit, has a gap that is 0.13 eV narrower."]}, "run_times": {"this_property": ["Our DFT code, r²SCAN+U single point with Bader charges (22 atoms, 120 k-points, spin-polarised): 41 s on 16 vCPUs (Intel Xeon)."]}}